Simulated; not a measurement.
{"formula": "Cu2NiGeS4", "space_group": "C2", "property": "Bader charges", "method": {"name": "r²SCAN, with Bader's analysis of the density", "program": "our DFT code", "known_error": "In our tests on over 100 crystals, our DFT code's and VASP's mean charges of an element differed by 0.01 e in the median, and by about 0.3 e at most, in perchlorates, where our DFT code's match a calculation with all the electrons."}, "notes": ["A Bader charge is not an oxidation state: in a salt it's usually smaller, and in an alloy it also counts how the atoms share the space.", "Our own script averages the atoms' charges, and gives any maximum of the density on a bond between two like atoms of a non-metal or metalloid to those atoms.", "The remaining notes are on the crystal's structure and ground state.", "r²SCAN can choose the wrong magnetic order, or give one to a crystal that really has none."], "caution": "The crystal's structure or ground state is in some doubt; see the notes after the results.", "values": {"mean_charges_e": {"Cu": 0.56, "Ni": 0.75, "Ge": 1.34, "S": -0.8}, "mean_basin_volumes_Å3": {"Cu": 13.3, "Ni": 12.9, "Ge": 13.2, "S": 22.7}}, "structure": {"cell": {"a": 11.593, "b": 5.265, "c": 10.536, "beta": 116.92}, "sites": [["Cu", "4c", 0.2487, 0, 0.1266], ["Cu", "4c", 0.2489, 0.501, 0.3763], ["Ni", "4c", 0.016, 0.001, 0.7584], ["Ge", "2a", 0, 0.5166, 0], ["Ge", "2b", 0, 0.4857, 0.5], ["S", "4c", 0.1217, 0.2399, 0.432], ["S", "4c", 0.1223, 0.7582, 0.1914], ["S", "4c", 0.125, 0.7411, 0.6817], ["S", "4c", 0.1264, 0.2641, 0.9435]], "relaxed_in": "r²SCAN", "starting_structure": "a calculated one from the Alexandria database"}, "ground_state": {"method": "r²SCAN", "program": "our DFT code", "energy_above_hull_meV_per_atom": 10, "magnetic_order": "antiferromagnetic"}, "notes_on_the_results": {"notes": ["The remaining notes are on the crystal's structure and ground state.", "The crystal's relaxation began in space group I-42m with 8 atoms in the primitive cell, and didn't keep that symmetry.", "Calculated moments can open a gap as narrow as this crystal's in one that is really a metal, as r²SCAN's do in TaSe₂, though a real gap may also be wider."]}, "run_times": {"this_property": ["Our DFT code, r²SCAN single point with Bader charges (32 atoms, 256 k-points, spin-polarised): 5.4 min on 16 vCPUs (AMD EPYC)."]}}